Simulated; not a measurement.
{"formula": "Cu2ZnSnS4", "space_group": "I-4", "property": "lattice thermal conductivity", "of": {"temperature_K": 300}, "method": {"name": "the phonons' Boltzmann equation with three-phonon, four-phonon and isotope scattering, and wave-like tunnelling between branches, on forces from r²SCAN", "program": "The DFT code, phono3py 4.13 and FourPhonon 1.3, with our own scripts for the force constants", "known_error": "In our test of r²SCAN near 300 K on 44 crystals that are bonded in three dimensions, it lay typically 13% above single crystals' measured values and 50% above polycrystals', and one in ten was off by a factor of 2."}, "notes": ["The conductivity is a mean over directions, for the perfect lattice as it is at 0 K, whether or not that survives to this temperature.", "The force constants were fitted to the forces in 178 randomly displaced supercells, with Born charges found by perturbation theory with r²SCAN.", "The strongest bonds set the cubic forces' share, which says little of a loosely held atom.", "The carriers' medians are weighted by the heat that each mode carries, and that of the free path needn't be the product of the other two. These medians follow whichever modes still carry the heat, so more scattering can raise them.", "Branches are counted from the lowest at each wavevector.", "The phonons' mesh has 1,210 wavevectors, and a listed mode's share of the heat is that of all its equivalent wavevectors together. The modes nearest Γ also stand for the longer waves that the mesh misses, so their shares, and those of the lowest frequencies, depend on the mesh. The four-phonon rates are sampled at random, so the lifetime and share of a mode that is scattered mostly that way can be far off.", "Tunnelling between branches is in the conductivity, and is left out of the shares of the heat and of the medians. Tunnelling isn't calculated again for any figure in grains, with one isotope or without four-phonon scattering.", "The grains' walls are taken to scatter every phonon.", "Wavevectors q are in the reciprocal axes of the conventional cell.", "The values leave out spin–orbit coupling.", "The remaining notes are on the crystal's structure and ground state.", "r²SCAN puts Cu's and Ag's filled d levels too high, so such a compound's gap is typically 0.6 to 1.1 eV too narrow, and can close."], "values": {"conductivity_W_per_m_K": 9.4, "conductivity_by_axis_W_per_m_K": {"a": 9.3, "b": 9.3, "c": 9.6}, "isotopically_pure_conductivity_W_per_m_K": 9.5, "conductivity_in_100_nm_grains_W_per_m_K": 3.7, "lattice_thermal_diffusivity_mm2_per_s": 4.9, "isochoric_heat_capacity_MJ_per_m3_K": 1.91, "heat_carriers": {"median_free_path_nm": 200, "median_speed_km_per_s": 2.6, "median_lifetime_ps": 80, "percent_of_heat_capacity_that_carries_half_the_heat": 0.45}, "frequency_below_which_heat_is_carried_cm-1": {"50%": 37, "90%": 70}, "percent_of_heat_by_frequency_cm-1": {"0 to 20": 16, "20 to 30": 21, "30 to 40": 16, "40 to 50": 22, "50 to 60": 9, "60 to 70": 5, "70 to 80": 3, "80 to 90": 3, "90 to 100": 1, "over 100": 4}, "percent_of_heat_by_branch": {"1": 38, "2": 32, "3": 21, "4": 1, "5": 1, "6": 2, "7 to 24": 6}, "modes_that_carry_the_most_heat": [{"branch": 3, "at": "q = (1/11, 0, 0)", "equivalent_wavevectors": 4, "frequency_cm-1": 26, "speed_km_per_s": 4.6, "lifetime_ps": 170, "percent_of_heat": 6.0}, {"branch": 3, "at": "q = (1/11, 0, 1/5)", "equivalent_wavevectors": 8, "frequency_cm-1": 43, "speed_km_per_s": 4.9, "lifetime_ps": 61, "percent_of_heat": 4.4}, {"branch": 1, "at": "q = (1/11, 0, 0)", "equivalent_wavevectors": 4, "frequency_cm-1": 16, "speed_km_per_s": 2.9, "lifetime_ps": 290, "percent_of_heat": 4.0}, {"branch": 2, "at": "q = (1/11, 0, 0)", "equivalent_wavevectors": 4, "frequency_cm-1": 17, "speed_km_per_s": 2.9, "lifetime_ps": 270, "percent_of_heat": 3.7}, {"branch": 1, "at": "q = (1/11, 0, 1/5)", "equivalent_wavevectors": 8, "frequency_cm-1": 17, "speed_km_per_s": 2.0, "lifetime_ps": 260, "percent_of_heat": 3.2}, {"branch": 3, "at": "q = (0, 0, 1/5)", "equivalent_wavevectors": 2, "frequency_cm-1": 30, "speed_km_per_s": 4.7, "lifetime_ps": 150, "percent_of_heat": 3.1}, {"branch": 2, "at": "q = (1/11, 0, 1/5)", "equivalent_wavevectors": 8, "frequency_cm-1": 26, "speed_km_per_s": 3.0, "lifetime_ps": 110, "percent_of_heat": 2.9}, {"branch": 3, "at": "q = (1/11, 1/11, 0)", "equivalent_wavevectors": 4, "frequency_cm-1": 40, "speed_km_per_s": 4.9, "lifetime_ps": 80, "percent_of_heat": 2.7}], "heat_capacity_weighted_anharmonic_linewidth_percent_of_frequency": 2.1, "cubic_forces_at_classical_thermal_displacements_percent_of_harmonic": 22, "four_phonon_percent_of_heat_carrying_phonons_scattering": 17, "tunnelling_percent_of_conductivity": 1}, "measured": ["The measured thermal conductivity of the lattice is 5.1 W/(m K), at room temperature, by the 3-omega method, on a single crystal (Handwerg et al., Materials Research Express, 2020).", "Defects scatter too, so a real sample's value tends to lie below a perfect crystal's.", "Measured: thermal conductivity 4.72 W/(m K) (300 K)."], "structure": {"cell": {"a": 5.414, "c": 10.821}, "sites": [["Cu", "2a", 0, 0, 0], ["Cu", "2c", 0, 0.5, 0.25], ["Zn", "2b", 0, 0, 0.5], ["Sn", "2d", 0, 0.5, 0.75], ["S", "8g", 0.2423, 0.2642, 0.3791]], "relaxed_in": "r²SCAN", "starting_structure": "a measured one from the Crystallography Open Database"}, "ground_state": {"method": "r²SCAN", "program": "dft", "energy_above_hull_meV_per_atom": 2, "magnetic_order": "none"}, "notes_on_the_results": {"notes": ["The conductivity would be 22% higher without four-phonon scattering, and unchanged in the relaxation-time approximation.", "Our own correction for the longest sound waves, which phono3py's mesh samples poorly, gives 16% of the conductivity.", "A separate calculation of its harmonic spectrum, by frozen waves, found no imaginary mode at its own wavevectors."]}, "run_times": {"this_property": ["Drawing of randomly displaced supercells: 1 s on 4 vCPUs (Intel Xeon).", "r²SCAN single point, 182 runs: from 15 s (24 atoms, 32 k-points) to 2.2 min (40 atoms, 72 k-points) on 16 vCPUs, summing to 1.7 h.", "r²SCAN DFPT permittivity and Born charges with their ground state (8 atoms, 245 k-points, 5,280-point non-uniform k-mesh for the field's response in a reduced basis): 33 min on 32 vCPUs (AMD EPYC).", "phono3py and FourPhonon, phonon Boltzmann transport with three-phonon scattering and randomly sampled four-phonon processes, after a fit of force constants to given forces (8 atoms, 1,210 three-phonon q-points): 3.9 min on 16 vCPUs (AMD EPYC).", "Together these used 47 vCPU-hours."]}}